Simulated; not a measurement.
{"material": "amorphous Zr₇₀Ti₃₀ oxide", "family": "amorphous high-κ oxides", "design": {"base": "Zr", "second": "Ti", "second_percent": 30, "third": null, "third_percent": 0, "fourth": null, "fourth_percent": 0, "nitrogen": 0}, "nominal_atomic_percent": {"O": 66.67, "Ti": 10.0, "Zr": 23.33}, "method": "The learned potential PET-MAD-S 1.6 cooled 6 melts of about 100 atoms (starting temperature 3600 to 3900 K) at 79 to 240 K/ps, with its pressure corrected to DFT's, to 45% of their starting temperature, and then to 300 K in a few ps. r²SCAN+rVV10 then relaxed each glass's atoms and volume at 0 K. Springs kept the hot anions from pairing. So fast a quench leaves more disorder than a real glass has, and the composition may really crystallise or unmix. VASP then calculated the cells in r²SCAN+rVV10 at one k-point, without spin. A cell counts as relaxed if no force is over 0.15 eV/Å. A learned potential proposes how the ions follow a strain or a field, and directions in which it slides are pinned. That can leave one cell's modulus a fifth too high. The moduli are Voigt's averages, an upper bound. Neighbours are counted within 1.32 times the cation's usual distance to its three nearest anions, and their means are over the cations. The mean bond length averages each kind of bond's median. The formation energy is from the elements' crystals and molecules, whose runs had their own cutoff and k-meshes, with no correction. The electrons' responses are plain r²SCAN's. The spectrum is of independent electrons on a finer mesh, with the empty bands raised by HSE06's shift. Tauc's line is fitted where α is 30,000 to 200,000 per cm, and no gap is given where it ends well below the cells' lowest transitions. The index is at 633 nm, from ε∞ in a finite field, with that spectrum's dispersion.", "check_against_measurements": {"summary": "Against measurements on dense films and bulk glasses of oxides and oxynitrides, this method's mean error, and its root-mean-square error in a change, were: density 1% low and 5% (45 cases); Young's modulus 18% low and 21% (29 cases); index 1% high and 3% (34 cases); dielectric constant κ 3% low and 37% (76 cases); Tauc gap 13% low and 23% (31 cases, and 1 with no value). Over amorphous materials of all sorts, they were 1% high and 2% for 50 bond lengths, and 1% high and 13% for 53 coordination numbers. No formation energy or thermal conductivity was compared.", "properties": {"density": {"bar": "met", "least_change_taken_as_resolved": "12%"}, "Young's modulus": {"bar": "missed, with an error in a change of 21% (23% among films), against a bar of 11% and 64% for predicting no change", "least_change_taken_as_resolved": "26%"}, "refractive index": {"bar": "missed, with an error in a change of 4.1% among films, against a bar of 3.5% and 19% for predicting no change", "least_change_taken_as_resolved": "7%"}, "dielectric constant κ": {"bar": "missed, with an error in a change of 37% (45% among films), against a bar of 15% and 90% for predicting no change", "least_change_taken_as_resolved": "57%"}, "Tauc gap": {"bar": "missed, with an error in a change of 23%, against a bar of 9% and 39% for predicting no change", "least_change_taken_as_resolved": "26%"}, "mean bond length": {"bar": "missed, with an error in a change of 2.7% among films, against a bar of 2% and 22% for predicting no change", "least_change_taken_as_resolved": "4%"}, "mean coordination number": {"bar": "missed, with an error in a change of 13% (15% among films), against a bar of 10% and 69% for predicting no change", "least_change_taken_as_resolved": "17%"}}}, "known_limit": "In the comparison with measurements, five of nine films with much La or Zr had a calculated κ of 1.6 to 1.8 times the measured one, though two of LaLuO₃ had a third too little. So a rise in κ that comes from adding either may not be real.", "density_g_per_cm3": {"mean": 5.095, "standard_error": 0.034, "cells": 6}, "youngs_modulus_gpa": {"mean": 144.249, "standard_error": 3.629, "cells": 6}, "refractive_index": {"mean": 2.269, "standard_error": 0.011, "cells": 4}, "static_dielectric_constant": {"mean": 25.864, "standard_error": 0.33, "cells": 4}, "tauc_gap_ev": {"mean": 4.361, "standard_error": 0.042, "cells": 4}, "mean_coordination": {"mean": 6.35, "standard_error": 0.03, "cells": 6}, "mean_bond_length_angstrom": {"mean": 2.084, "standard_error": 0.003, "cells": 6}, "formation_energy_ev_per_atom": {"mean": -3.558, "standard_error": 0.006, "cells": 6}, "reuss_lower_bound_on_youngs_modulus_gpa": 133.699, "neighbours": {"O": {"Ti": {"number": 0.852, "median_distance_angstrom": 1.941}, "Zr": {"number": 2.322, "median_distance_angstrom": 2.137}}, "Ti": {"O": {"number": 5.683, "median_distance_angstrom": 1.941}}, "Zr": {"O": {"number": 6.636, "median_distance_angstrom": 2.137}}}, "spectrum": {"note": "Near and below the gap it includes the defect states that so fast a quench leaves.", "photon_energy_ev": [3.4, 3.9, 4.4, 4.9, 5.4, 5.9, 6.4, 6.9, 7.4], "epsilon_2": [0.0, 0.0, 0.03, 0.714, 2.253, 3.502, 4.345, 5.277, 5.888]}, "notes_on_the_results": {"remarks": ["1 of the 6 melts showed Bragg peaks at first, and ended amorphous only when cooled again, faster.", "HSE06's highest filled and lowest empty levels at Γ, which may be a defect's, lie 4.48, 4.29, 4.43, 4.45 eV apart in the cells. It puts the six levels on each side of the gap 1.21 eV further apart, on average, than r²SCAN does.", "Tauc's line is fitted to the cells' mean r²SCAN spectrum of independent electrons, raised by that much, where α is 30,000 to 200,000 cm⁻¹. α first reaches 10,000 cm⁻¹ at 4.60 eV and 100,000 cm⁻¹ at 5.05 eV.", "The cells' own indices are 2.243, 2.261, 2.273, 2.297, and those cells' mean density is 5.105 g/cm³."]}, "run_times": ["melt and quench on the learned potential PET-MAD-S 1.6 (with VASP's single points, to correct its pressure), 6 runs (99 to 102 atoms): 5,147 to 8,350 s each on 4 vCPUs (AMD EPYC, Intel Xeon).", "r²SCAN+rVV10 relaxation in VASP, 6 runs (99 to 102 atoms): 471 to 977 s each on 16 vCPUs (AMD EPYC, Intel Xeon).", "r²SCAN response to a field in VASP, 4 runs (99 to 102 atoms): 1,014 to 2,519 s each on 16 vCPUs (AMD EPYC, Intel Xeon).", "r²SCAN+rVV10 force constants in VASP, 4 runs (99 to 102 atoms): 714 to 837 s each on 16 vCPUs (AMD EPYC).", "r²SCAN+rVV10 elastic constants in VASP, 6 runs (99 to 102 atoms): 895 to 1,603 s each on 16 vCPUs (AMD EPYC, Intel Xeon).", "HSE06 levels in VASP, 4 runs (99 to 102 atoms): 207 to 329 s each on 16 vCPUs (AMD EPYC, Intel Xeon).", "r²SCAN optical spectrum in VASP, 4 runs (99 to 102 atoms): 570 to 975 s each on 16 vCPUs (AMD EPYC, Intel Xeon)."]}